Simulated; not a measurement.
{"formula": "CoBr2", "space_group": "P-3m1", "property": "the paramagnet's gap, local moments and mass enhancement, from its d electrons' repulsion", "method": {"name": "DFT+DMFT, starting from the crystal as relaxed in r²SCAN+U+rVV10 (U = 2.3 eV on Co)", "program": "w2dynamics 1.1.5; Quantum ESPRESSO 7.5; TRIQS 4.0.2", "settings": {"double_counting": "following", "kelvin": 600, "anion_u": true}, "run_in": "r²SCAN+DMFT at 600 K", "by_quantity": ["band gap: r²SCAN+DMFT at 600 K, paramagnetic"], "in_general": "Dynamical mean-field theory solves open d shells' density–density repulsion by quantum Monte Carlo, without magnetic order, spin–orbit coupling or correlations between atoms. It starts from DFT, with a fixed U lowering anions' p levels. U is from linear response (±0.5 eV), and J 70% of the atom's. Gaps are mostly within 1 eV of measurement (Fe₂O₃'s is nearly doubled), γ within about threefold. Some Mott insulators stay metallic. Its bands are r²SCAN's, or PBEsol's if that loop fails, lets a d count run away or loses a high spin. In our tests its gaps on r²SCAN's and PBEsol's bands differed by up to about 0.8 eV, either way. On r²SCAN's its γ was lower in 9 of 10 metals, typically by 15%, and so further below measurement in 8. On r²SCAN's bands over a third of the high-spin oxides of Mn, Fe and Co didn't settle, and so got no values. On PBEsol's, the fluoride MnF₂'s gap is 2 to 4 eV too narrow. Quantum ESPRESSO gives the bands and U. TRIQS gives the orbitals and lattice sums, and w2dynamics the Monte Carlo, which TRIQS repeats. Our own scripts run the loop, fit the self-energy, and derive gaps, masses and γ.", "caveats": ["A broad band may give none, though it holds many states. The gap is found from a self-energy that is continued from imaginary frequencies, so gaps that differ by under about 0.4 eV may differ only by noise.", "Hund's coupling, the double counting and the use of a U on anions were chosen here to suit measured gaps, masses and heat capacities, perhaps including this crystal's."]}, "notes": ["DFT+DMFT of the paramagnet at 600 K, by w2dynamics and TRIQS on Quantum ESPRESSO's r²SCAN bands without spin (with a GGA's pseudopotentials). The p levels are lowered by a fixed U, from linear response in other compounds: 3 eV on Br. The d shells have U from linear response in PBEsol and J at 70% of the free atom's: 7.1 and 0.88 eV for Co."], "structure": {"cell": {"a": 3.745, "c": 6.101}, "sites": [["Co", "1a", 0, 0, 0], ["Br", "2d", "1/3", "2/3", 0.2356]], "relaxed_in": "r²SCAN+U+rVV10 (U = 2.3 eV on Co)", "starting_structure": "a calculated one from the Materials Project"}, "values": {"paramagnet's_state_by_DMFT_(insulator_semimetal_bad_metal_damped_metal_or_Fermi_liquid)": "insulator", "paramagnet's_gap_by_DMFT_in_eV": 3.4, "magnetic_ions'_share_of_the_states_at_the_poorer_edge_of_the_gap_by_DMFT_taken_as_0_if_there_is_no_gap_or_a_wide_band_sets_it_in_%": 44, "mass_enhancement_by_DMFT": null, "electronic_heat_capacity_coefficient_γ_by_DMFT_per_formula_unit_in_mJ/(mol_K²)": null, "paramagnet's_largest_lasting_local_moment_along_one_axis_by_DMFT_in_μB": 2.8, "largest_instantaneous_local_moment_along_one_axis_by_DMFT_in_μB": 2.88}, "notes_on_the_results": {"notes": ["The paramagnet is an insulator, with a gap of 3.4 eV, where the bands have none. In their nearest 0.5 eV, the main bodies of states are 44% Co d on the filled side and 97% Co d on the empty one.", "Co's d shell holds 7.13 electrons with its share of the bonds (7.74 in the bands), and that number fluctuates by ±0.38. Electrons in each orbital, lowest level first (x lies along a, and z at right angles to a and b): t₂g 1.68 × 2; t₂g (dz²) 1.64; eg 1.06 × 2.", "Co's moment is 2.88 μB at any instant, as a root mean square along one axis, and 2.85 μB of that lasts rather than being screened. Its d states peak at about −2.2, +1.8 and +3.0 eV from the middle of the gap. Peaks that lie over 1 eV away are rough, and may merge. A broad band may give none, though it holds many states. The gap is found from a self-energy that is continued from imaginary frequencies, so gaps that differ by under about 0.4 eV may differ only by noise."]}, "run_times": {"this_calculation": ["Quantum ESPRESSO, DFPT@PBEsol linear-response Hubbard U with its ground state (3 atoms, 1 perturbed atom, coarse k- and q-meshes): 24 s on 16 vCPUs (AMD EPYC)."]}}